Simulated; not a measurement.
{"formula": "Rh2As", "space_group": "Fm-3m", "property": "vacancy", "of": {"defect": "As vacancy", "charge": 0}, "method": {"name": "r²SCAN supercell, relaxed in a fixed cell", "program": "dft", "known_error": "In 25 pure metals the vacancy's energy was 0.3 eV from the measured one on average and up to 1.1 eV off; no alloy or metallic compound was checked, and of magnetic compounds only two oxides, whose O vacancies were 0.3 and 0.9 eV too high."}, "notes": ["It is in a supercell of 48 atoms that repeats every 9.9 Å.", "In the compound the chemical potential of As is at most its element's, and wherever it is lower, the vacancy costs less by as much."], "caution": "Some of these results are doubtful; see the notes after them.", "values": {"formation_energy_with_its_atom_put_in_its_element_eV": 5.1, "the_same_with_no_atom_moved_eV": 5.33, "element_as": "black As (space group Cmce, not its usual form)", "change_of_net_moment_muB": 0.0}, "structure": {"cell": {"a": 5.692}, "sites": [["Rh", "8c", 0.25, 0.25, 0.25], ["As", "4a", 0, 0, 0]], "relaxed_in": "r²SCAN", "starting_structure": "a calculated one from the Materials Project"}, "ground_state": {"method": "r²SCAN", "program": "dft", "energy_above_hull_meV_per_atom": 0, "magnetic_order": "none"}, "notes_on_the_results": {"notes": ["The energy with no atom moved is rough, since it adds the gain by relaxing as found on the relaxation's coarser k-points.", "Relaxing moves the nearest atoms: 8 Rh by 0.06 Å inwards.", "The final run's finer k-points raised the vacancy's energy by 0.55 eV, which is included. A learned potential (PET-OMat) gave DFT its first guess, and found no other low minimum by pushing the atoms around this vacancy."]}, "run_times": {"this_property": ["The learned potential PET-OMat, relaxations of a supercell with a vacancy (47 atoms, 1 defect position): 38 s on 16 vCPUs (AMD EPYC).", "r²SCAN relaxation in a fixed cell, 2 runs (3×3×3 k-mesh, 4 steps): 12 s (48 atoms) and 13 s (47 atoms) on 16 vCPUs (AMD EPYC).", "r²SCAN single point, 3 runs (47 atoms): from 17 s (3×3×3 k-mesh, spin-polarised) to 31 s (6×6×6 k-mesh) on 16 vCPUs (AMD EPYC), summing to 71 s.", "r²SCAN single point, 3 runs: from 4 s (3 atoms, 432 k-points) to 27 s (47 atoms, 3×3×3 k-mesh) on 4 vCPUs (AMD EPYC), summing to 38 s.", "Together these used 38 vCPU-minutes.", "Its runs, timed or not, include those on the perfect crystal, but not any shared ones behind its element's energy."]}}